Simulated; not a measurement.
{"formula": "FeRh3Ga2", "space_group": "P-3m1", "property": "plasma frequency and Fermi velocity", "method": {"name": "r²SCAN", "program": "The DFT code and BoltzTraP2 26.3.1", "known_error": "In our tests on 28 metals, its plasma frequencies missed the measured ones by 13% in the median and were mostly too high, most of all in the magnets Fe and FeSn, at 1.7 and 2.6 times the measured."}, "notes": ["BoltzTraP2 interpolated the bands from 724 irreducible k-points. The sums over the Fermi surface are at 300 K, without spin–orbit coupling. The plasma frequency is Drude's, unscreened. All electrons are taken to have one mean free path λ, which isn't calculated. Correlations that make electrons heavier are left out.", "These are the figures of the magnetic order that is given, and can change much with that order.", "The remaining notes are on the crystal's structure and ground state.", "r²SCAN puts the magnetic metals Cr, Fe and Co too low in energy beside many of their compounds, so one that has been made can seem unstable, most of all where that element is among its competing phases.", "r²SCAN can give a metal moments that are too large, or that the real one lacks, and can choose the wrong order."], "values": {"plasma_frequency_eV": 3.96, "rms_fermi_velocity_1e5_m_per_s": 3.78, "resistivity_times_mean_free_path_1e-16_ohm_m2": 16.9, "lowest_plasma_frequency_eV": 3.7, "highest_plasma_frequency_eV": 4.08, "resistivity_times_mean_free_path_along_best_axis_1e-16_ohm_m2": 13.5, "resistivity_times_mean_free_path_along_worst_axis_1e-16_ohm_m2": 19.3, "spin_polarisation_of_current_percent": 64}, "structure": {"cell": {"a": 4.235, "c": 5.191}, "sites": [["Fe", "1a", 0, 0, 0], ["Rh", "1b", 0, 0, 0.5], ["Rh", "2d", "1/3", "2/3", 0.1692], ["Ga", "2d", "1/3", "2/3", 0.6759]], "relaxed_in": "r²SCAN", "starting_structure": "a guess, made by putting other elements into another crystal's structure, and relaxing or resizing it with learned potentials"}, "ground_state": {"method": "r²SCAN", "program": "dft", "energy_above_hull_meV_per_atom": 1, "magnetic_order": "ferromagnetic"}, "notes_on_the_results": {"notes": ["The plasma frequency is 4.08 eV in the ab plane and 3.70 along c, with a root mean square of 3.96.", "The resistivity times λ is 19.3 × 10⁻¹⁶ Ω m² in the ab plane and 13.5 along c, with a harmonic mean of 16.9.", "The mean plasma frequency is 3.58 eV for the majority spin and 1.69 eV for the minority spin, which add in squares. In these sums the two spins have 0.09 and 0.47 states per eV and atom, with root-mean-square velocities of 8.55 and 1.76 × 10⁵ m/s. With one relaxation time, the current's spin polarisation is 64%, in favour of the majority spin."]}, "run_times": {"this_property": ["r²SCAN single point with band energies, 5 runs (6 atoms, 1,152 k-points, spin-polarised): from 11 s (bands at 101 k-points) to 19 s (bands at 320 k-points) on 16 vCPUs (AMD EPYC), summing to 77 s.", "BoltzTraP2, band interpolation and Boltzmann transport, 3 runs (6 atoms): from 29 s (8 bands, 101 irreducible k-points) to 31 s (10 bands, 724 irreducible k-points) on 4 vCPUs (AMD EPYC), summing to 90 s.", "Together these used 27 vCPU-minutes."]}}